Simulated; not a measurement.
{"formula": "Sc4In2O", "space_group": "I4/mmm", "property": "optical response and colour of a metal", "method": {"name": "r²SCAN", "program": "dft", "known_error": "In our tests on 21 metals, its reflectance near 633 nm missed the measured one by 4 percentage points in the median, but by 19 to 28 in copper, TiN and AuAl₂, and in an earlier test by 38 in VN."}, "notes": ["The spectrum is that of independent particles, without local fields or spin–orbit coupling. The free electrons' damping isn't calculated, but taken as 0.1 eV. The transitions between bands are smeared by 0.1 eV, and their lifetimes, which would smooth peaks and dips, are left out.", "A reflectance is a flat surface's at normal incidence, and the colour is that of its mirror reflection in daylight. They and ε are means over polarisations. The film is free-standing and has that mean ε, and the sunlight is AM1.5G. The sphere is far smaller than the wavelength, and a value for a range is a mean over photon energy."], "caution": "Some of these results are doubtful; see the notes after them.", "values": {"unscreened_plasma_energy_of_free_electrons_eV": null, "polarisation_of_plasmon_and_onset": "none, as they are those of the mean ε", "lowest_plasmon_eV": null, "interband_onset_eV": null, "reflectance_percent": {"450 nm": 44, "550 nm": 43, "633 nm": 52, "650 nm": 52}, "permittivity_at_633_nm": {"ε1": -1.7, "ε2": 15}, "interband_ε2": {"0.5 eV": 14, "0.75 eV": 35, "1 eV": 41, "1.25 eV": 38, "1.5 eV": 24, "2 eV": 14, "3 eV": 12, "5 eV": 8.3}, "plasmonic_quality_−ε1/ε2_at_633_nm": 0.11, "colour_CIELAB": {"L*": 73, "a*": 4, "b*": 2, "C*": 5}, "sunlight_absorbed_by_an_opaque_piece_percent": 47, "daylight_through_a_10_nm_film_percent": 34, "width_of_hyperbolic_range_eV": 0.0, "absorption_of_a_small_sphere_in_water_um2_per_um3": {"400 to 700 nm": 20, "700 to 1350 nm": 5.2}, "mean_interband_ε2_from_800_to_2500_nm": 32}, "structure": {"cell": {"a": 4.329, "c": 15.281}, "sites": [["Sc", "4c", 0, 0.5, 0], ["Sc", "4e", 0, 0, 0.1609], ["In", "4e", 0, 0, 0.3588], ["O", "2a", 0, 0, 0]], "relaxed_in": "r²SCAN", "starting_structure": "a calculated one from the Alexandria database"}, "ground_state": {"method": "r²SCAN", "program": "dft", "energy_above_hull_meV_per_atom": 54, "magnetic_order": "none"}, "notes_on_the_results": {"notes": ["In this method it is a semimetal, whose few free carriers depend on how the Fermi level is smeared. Their plasma energy comes out about 1.2 eV (1.2 across c and 1.1 along c), which is too rough to count as a value, and the plasmon gets none either.", "Up to 8 eV, the mean ε₂ of the transitions between bands has local peaks of 45 at 1.1 eV, 9.9 at 4.6 eV and 3.4 at 7.3 eV. It is already over 1 at 0.3 eV, the lowest energy that is looked at, so no onset is given.", "Between 0.5 and 5 eV, a small sphere of it in water absorbs with its most prominent peak at 3.40 eV, where its cross-section for each volume is 39 μm² per μm³ and ε is −1.3 + 8.3i for the polarisation that absorbs most. By 5 eV that cross-section has risen further, to 58. The sphere's plasmon needs ε₁ near −3.5 and a small ε₂.", "From 2.12 eV to 2.96 eV, ε₁ is negative for one polarisation and positive for another, and that is the widest of several such stretches. But to count as hyperbolic it has to be larger in size than ε₂ in both, and no such range is 0.05 eV wide. Within that stretch it comes nearest at 2.84 eV, where ε is 2.6 + 13i across c and −1.6 + 7.5i along c.", "The remaining notes are on the crystal's structure and ground state.", "The ground state's bands, in r²SCAN, touch or overlap only slightly, and that functional can close a real gap."]}, "run_times": {"this_property": ["r²SCAN single point with independent-particle optics (7 atoms, 400 k-points, 62 empty bands): 10 min on 4 vCPUs (Intel Xeon 6975P-C)."]}}